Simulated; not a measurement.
{"formula": "BiTeO4", "space_group": "C2", "property": "quasiparticle band gap", "method": {"name": "G₀W₀ from r²SCAN, without phonons or spin–orbit coupling, but for the values that name the coupling", "program": "dft", "known_error": "In our tests on nine simple compounds of Tl, Pb or Bi, G₀W₀ from r²SCAN was 0.3 eV too wide on average with spin–orbit coupling."}, "notes": ["For the gap with spin–orbit coupling, each band edge is moved as the coupling moves it in r²SCAN.", "Excitons absorb light below this gap: by some tens of meV in a covalent semiconductor, by up to several tenths of an eV in an oxide, and by 1 to 4 eV where molecular ions or separate groups, such as NO₂⁻ or VO₄³⁻, hold them.", "The DFT code gives the quasiparticle levels, and our own scripts extrapolate them in plane waves and k-points and interpolate them onto a denser mesh of k-points.", "Coordinates of k are in the reciprocal axes of the conventional cell."], "values": {"band_gap_eV": 4.16, "gap_type": "indirect", "valence_top_at": "zone-boundary point k = (0.5, 0.5, −0.5)", "conduction_bottom_at": "zone-boundary point k = (1, 0, 0)", "least_direct_gap_eV": 4.27, "least_direct_gap_at": "zone-boundary point k = (0.5, 0.5, −0.5)", "numerical_error_eV": 0.06, "quasiparticle_weight_at_valence_top": 0.77, "quasiparticle_weight_at_conduction_bottom": 0.81, "gap_between_the_same_states_in_r²SCAN_eV": 3.0, "gap_between_the_same_states_with_bare_exchange_eV": 10.6, "band_gap_with_spin_orbit_eV": 3.98, "least_direct_gap_with_spin_orbit_eV": 4.14}, "structure": {"cell": {"a": 12.788, "b": 5.608, "c": 10.306, "beta": 114.56}, "sites": [["Bi", "2a", 0, 0, 0], ["Bi", "2b", 0, 0.0673, 0.5], ["Bi", "4c", 0.2251, 0.5085, 0.0986], ["Te", "4c", -0.0006, 0.552, 0.2493], ["Te", "4c", 0.2328, 0.6301, 0.6354], ["O", "4c", 0.0685, 0.767, 0.4058], ["O", "4c", 0.0784, 0.331, 0.9065], ["O", "4c", 0.1003, 0.6675, 0.1662], ["O", "4c", 0.0989, 0.3019, 0.3584], ["O", "4c", 0.1033, 0.7924, 0.874], ["O", "4c", 0.111, 0.4527, 0.6699], ["O", "4c", 0.1833, 0.9416, 0.6541], ["O", "4c", 0.1849, 0.148, 0.1585]], "relaxed_in": "r²SCAN", "starting_structure": "a calculated one from the Alexandria database"}, "ground_state": {"method": "r²SCAN", "program": "dft", "energy_above_hull_meV_per_atom": 0, "band_gap_eV": 3.0, "band_gap_with_spin_orbit_eV": 2.82, "magnetic_order": "none"}, "notes_on_the_results": {"notes": ["On 24 k-points, with the screening and the empty bands cut off at 100 eV, G₀W₀'s gap is an unconverged 3.97 eV. Extrapolating the mesh, from 9 and 24 points, changes that by 0.00 eV. Extrapolating the basis, by runs with harder PAW files and cutoffs of up to 260 eV on a coarser mesh, and by a remainder that is fitted to higher cutoffs in small cells, changes it by +0.19 eV. The numerical error is about ±0.06 eV, mostly from the basis."]}, "run_times": {"this_property": ["G₀W₀@r²SCAN quasiparticle energies with their ground state, 3 runs (24 atoms): from 21 s (9 k-points, 873 bands, 100 eV screening cutoff) to 87 s (24 k-points, 873 bands, 100 eV screening cutoff) on 16 vCPUs (AMD EPYC), summing to 2.6 min.", "G₀W₀@r²SCAN quasiparticle energies with their ground state, 2 runs (24 atoms, 4 k-points): 31 s (873 bands, 100 eV screening cutoff) and 74 s (947 bands, 105 eV screening cutoff) on 4 vCPUs.", "G₀W₀@r²SCAN quasiparticle energies with their ground state (24 atoms, 4 k-points, 3,325 bands, 260 eV screening cutoff): 71 s on 60 vCPUs (Intel Xeon).", "r²SCAN single point with band energies, 2 runs (24 atoms, 30 k-points): 19 s (bands at 1 k-point) and 31 s (bands at 8 k-points) on 4 vCPUs.", "r²SCAN+SOC single point with band energies (24 atoms, 30 k-points, with a search for the band edges over many further k-points): 51 s on 16 vCPUs (AMD EPYC).", "Together these used 2.3 vCPU-hours."]}}